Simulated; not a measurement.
{"formula": "Ca5Bi3F", "space_group": "I4/mcm", "property": "lattice thermal conductivity", "of": {"temperature_K": 300}, "method": {"name": "the phonons' Boltzmann equation with three-phonon, four-phonon and isotope scattering, and wave-like tunnelling between branches, on forces from r²SCAN+rVV10", "program": "The DFT code, phono3py 4.13 and FourPhonon 1.3, with our own scripts for the force constants", "known_error": "In our test of r²SCAN near 300 K on 44 crystals that are bonded in three dimensions, it lay typically 13% above single crystals' measured values and 50% above polycrystals', and one in ten was off by a factor of 2."}, "notes": ["The crystal is taken as perfectly ordered, and any mixing of its elements on one kind of site, as in a solid solution, would usually lower the conductivity, and greatly if their masses differ widely.", "The conductivity is a mean over directions, for the perfect lattice as it is at 0 K, whether or not that survives to this temperature.", "The force constants were fitted to the forces in 66 randomly displaced supercells, with Born charges found by perturbation theory with r²SCAN.", "The strongest bonds set the cubic forces' share, which says little of a loosely held atom.", "The carriers' medians are weighted by the heat that each mode carries, and that of the free path needn't be the product of the other two. These medians follow whichever modes still carry the heat, so more scattering can raise them.", "Branches are counted from the lowest at each wavevector.", "The phonons' mesh has 490 wavevectors, and a listed mode's share of the heat is that of all its equivalent wavevectors together. The modes nearest Γ also stand for the longer waves that the mesh misses, so their shares, and those of the lowest frequencies, depend on the mesh.", "Tunnelling between branches is in the conductivity, and is left out of the shares of the heat and of the medians.", "An element's sites are numbered in the order in which the structure lists them.", "Wavevectors q are in the reciprocal axes of the conventional cell.", "The vibrations are calculated without spin–orbit coupling, which can shift them with such heavy atoms.", "The remaining notes are on the crystal's structure and ground state.", "Without spin–orbit coupling, the gap in r²SCAN+rVV10 of a compound of Pb, Bi or Po can be far wider than the real one, as it is in PbTe and Bi₂Te₃.", "With spin–orbit coupling a gap in r²SCAN+rVV10 is usually too narrow, so it needn't be nearer the real one than the gap without."], "structure": {"cell": {"a": 8.601, "c": 13.937}, "sites": [["Ca", "4c", 0, 0, 0], ["Ca", "16l", 0.1466, 0.6466, 0.1421], ["Bi", "4a", 0, 0, 0.25], ["Bi", "8h", 0.3429, 0.8429, 0], ["F", "4b", 0, 0.5, 0.25]], "relaxed_in": "r²SCAN+rVV10", "starting_structure": "a guess, made by putting other elements into another crystal's structure, and relaxing or resizing it with learned potentials"}, "values": {"conductivity_W_per_m_K": 1.1, "conductivity_by_axis_W_per_m_K": {"a": 1.0, "b": 1.0, "c": 1.1}, "isotopically_pure_conductivity_W_per_m_K": 1.1, "conductivity_in_100_nm_grains_W_per_m_K": 0.85, "conductivity_by_axis_within_one_100_nm_grain_W_per_m_K": {"a": 0.82, "b": 0.82, "c": 0.9}, "frequency_below_which_heat_is_carried_in_100_nm_grains_cm-1": {"50%": 39, "90%": 156}, "percent_of_heat_by_the_lowest_three_branches_in_100_nm_grains": 55, "lattice_thermal_diffusivity_mm2_per_s": 0.78, "isochoric_heat_capacity_MJ_per_m3_K": 1.38, "heat_carriers": {"median_free_path_nm": 18, "median_speed_km_per_s": 1.8, "median_lifetime_ps": 9.7, "percent_of_heat_capacity_that_carries_half_the_heat": 0.73}, "frequency_below_which_heat_is_carried_cm-1": {"50%": 32, "90%": 136}, "percent_of_heat_by_frequency_cm-1": {"0 to 20": 29, "20 to 40": 34, "40 to 60": 10, "60 to 80": 8, "80 to 100": 3, "100 to 120": 3, "120 to 140": 4, "140 to 160": 2, "160 to 180": 3, "over 180": 4}, "percent_of_heat_by_branch": {"1": 20, "2": 22, "3": 24, "4": 2, "5": 2, "6": 1, "7 to 54": 30}, "modes_that_carry_the_most_heat": [{"branch": 3, "at": "q = (1/7, 0, 0)", "equivalent_wavevectors": 4, "frequency_cm-1": 20, "speed_km_per_s": 3.4, "lifetime_ps": 33, "percent_of_heat": 5.4}, {"branch": 3, "at": "q = (0, 0, 1/5)", "equivalent_wavevectors": 2, "frequency_cm-1": 17, "speed_km_per_s": 3.4, "lifetime_ps": 80, "percent_of_heat": 5.3}, {"branch": 2, "at": "q = (1/7, 0, 0)", "equivalent_wavevectors": 4, "frequency_cm-1": 14, "speed_km_per_s": 2.5, "lifetime_ps": 49, "percent_of_heat": 4.2}, {"branch": 3, "at": "q = (1/7, 0, 1/5)", "equivalent_wavevectors": 8, "frequency_cm-1": 26, "speed_km_per_s": 3.3, "lifetime_ps": 13, "percent_of_heat": 3.1}, {"branch": 1, "at": "q = (1/7, 0, 1/5)", "equivalent_wavevectors": 8, "frequency_cm-1": 14, "speed_km_per_s": 1.8, "lifetime_ps": 38, "percent_of_heat": 3.0}, {"branch": 2, "at": "q = (1/7, 0, 1/5)", "equivalent_wavevectors": 8, "frequency_cm-1": 18, "speed_km_per_s": 2.3, "lifetime_ps": 24, "percent_of_heat": 3.0}, {"branch": 3, "at": "q = (1/7, 1/7, 0)", "equivalent_wavevectors": 4, "frequency_cm-1": 29, "speed_km_per_s": 3.3, "lifetime_ps": 22, "percent_of_heat": 2.9}, {"branch": 1, "at": "q = (1/7, 1/7, 1/5)", "equivalent_wavevectors": 8, "frequency_cm-1": 19, "speed_km_per_s": 1.9, "lifetime_ps": 24, "percent_of_heat": 1.8}], "heat_capacity_weighted_anharmonic_linewidth_percent_of_frequency": 3.3, "cubic_forces_at_classical_thermal_displacements_percent_of_harmonic": 19, "four_phonon_percent_of_heat_carrying_phonons_scattering": 10, "tunnelling_percent_of_conductivity": 15}, "ground_state": {"method": "r²SCAN+rVV10", "program": "dft", "energy_above_hull_meV_per_atom": 0, "magnetic_order": "none"}, "notes_on_the_results": {"notes": ["The conductivity would be 10% higher without four-phonon scattering, and unchanged in the relaxation-time approximation.", "Our own correction for the longest sound waves, which phono3py's mesh samples poorly, gives 12% of the conductivity.", "The grains' walls are taken to scatter every phonon. The conductivity in grains includes 0.16 W/(m K) of tunnelling, which was calculated again with the walls' scattering added to the modes' widths. The values by axis within one grain include tunnelling.", "Tunnelling isn't calculated again for the mean values without four-phonon scattering and with one isotope of each element, but is held at 0.16 W/(m K).", "By the fitted force constants, the lowest optical mode at Γ is 38 cm⁻¹, with 84% of its kinetic energy on Bi (58% on Bi2 and 27% on Bi1) and 14% on Ca (14% on Ca2); and the lowest mode of the waves that double the cell, at q = (1/2, 0, 1/2), is 35 cm⁻¹, with 79% of its kinetic energy on Bi (43% on Bi2 and 36% on Bi1) and 19% on Ca (15% on Ca2). Under 40 cm⁻¹ the fit can be off by tens of cm⁻¹, and can hide a weak instability. A mode can be low because its atoms are heavy, so these shares needn't show which atom is held most loosely.", "A separate calculation of its harmonic spectrum, by frozen waves, found no imaginary mode at its own wavevectors."]}, "run_times": {"this_property": ["Drawing of randomly displaced supercells: 2 s on 4 vCPUs (AMD EPYC).", "r²SCAN+rVV10 single point, 70 runs: from 25 s (54 atoms, 12 k-points) to 3.0 min (90 atoms, 24 k-points) on 16 vCPUs (AMD EPYC), summing to 80 min.", "r²SCAN DFPT permittivity and Born charges with their ground state (18 atoms, 75 k-points, further k-points of its own for the field's response): 96 s on 16 vCPUs (AMD EPYC).", "phono3py and FourPhonon, phonon Boltzmann transport with three-phonon scattering and randomly sampled four-phonon processes, after a fit of force constants to given forces (18 atoms, 490 three-phonon q-points): 5.4 min on 16 vCPUs (AMD EPYC).", "Together these used 23 vCPU-hours."]}}